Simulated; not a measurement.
{"title": "First ligand exchange, on β-Si₃N₄(0001) with 6.0 NH₂ and 6.0 NH per nm²: BH₃ monomer binds at N–H and loses H as H₂", "sort": "first ligand exchange", "process": "Steps of this sort occur in a precursor's half-cycle of atomic layer deposition. These molecules and this surface are one of many combinations that were calculated for comparison, and need not be a working process.", "equation": "N–H* + BH₃ → N–BH₂* + H₂", "notation": "A star marks what is bound to the surface. BH₃ arrives as a monomer. Such compounds can form dimers or chains, and the energies leave out what it takes to part those.", "surface": "β-Si₃N₄(0001) with 6.0 NH₂ and 6.0 NH per nm²", "molecules": ["BH₃, borane", "H₂, hydrogen"], "series": [{"series": "on several surfaces: BH₃ monomer binds at X–H and loses H as H₂", "what_changes": "the surface", "here": "β-Si₃N₄(0001) with 6.0 NH₂ and 6.0 NH per nm²"}, {"series": "on β-Si₃N₄(0001) with 6.0 NH₂ and 6.0 NH per nm²: BL₃ binds at N–H and loses L as HL", "what_changes": "the ligand L", "here": "H (monomer)"}, {"series": "on β-Si₃N₄(0001) with 6.0 NH₂ and 6.0 NH per nm²: a precursor of B binds at N–H and loses H as H₂", "what_changes": "the rest of the precursor", "here": "BH₃ monomer"}], "method": {"slab": "The slab was cut from the bulk crystal, with five atomic planes. Its lowest layers are held at the bulk's places, and their cut bonds are capped with H. Its top was annealed with the learned potential PET-MAD-S 1.6, and r²SCAN+rVV10 then chose among several forms. The cell has r²SCAN+rVV10's own lattice constants. The crystal's own narrow channels run straight through the slab, to its held back. For this record DFT relaxed all but the 60 held atoms of the slab's 159 (Si₄₅N₆₉H₄₅), in a periodic cell of 13.16 by 13.16 Å at 120° (1.50 nm²) that is 25 Å high. Any DFT that went into making the slab beforehand, as for its lattice constants, was done in our DFT code, another plane-wave PAW code.", "dft": "Plane-wave PAW DFT in VASP 6.6.1, with a cutoff of 500 eV, the Γ point alone, Gaussian smearing of 0.01 eV and a dipole correction. Each gas is one molecule in a box, at the same cutoff. The PAW datasets are VASP's B_GW, H_GW, N_GW_new and Si, whose projectors are applied in real space on slabs. Structures were converged on r²SCAN+rVV10's own forces, to 0.03 eV/Å unless a doubt says otherwise, by our optimiser, in which a learned potential only chooses the next point. Each energy is then a single point from a fresh start, with its total moment held at a whole number. Where a closed shell on a slab had orbitals that polarise easily, or a narrow gap, a start with opposed moments was tried too, and a triplet if that won, if the gap was narrow or, in r²SCAN+rVV10, if one atom had filled and empty levels close together. A molecule with a small gap was tried at other total moments. Other methods began from r²SCAN+rVV10's moments, and on a slab kept an open shell's total. The lowest state is given, and that search can miss a lower one. The values in HSE06-D3(BJ), rev-vdW-DF2 and RPBE are such single points on r²SCAN+rVV10's structures, and not those methods' own minima or saddles. RPBE has no dispersion term, so can put a state that dispersion binds, as it does a large adsorbed molecule, far too high. Short launches in RPBE start each run, seed its spins, and print the charges of r²SCAN+rVV10's orbitals, which they then hold still. Their energies and forces, of which VASP can warn, aren't used.", "search": "Paths were searched with the potential PET-MAD (PET-MAD-S 1.6, learned from r²SCAN without spin), with D3(BJ) added. From 8 choices of reacting atoms it relaxed 193 poses with the bonds half made, tried to climb from 21 of them to saddles, and drove the bonds from 20 other starts, and found 10 paths, repeats included. The choices were of these sorts: at an NH₂ bonded to one Si, with that group's own hydrogen; at an NH bonded to two Si, with that group's own hydrogen; at an NH₂ bonded to one Si, with the proton of a neighbour, an NH bonded to two Si; at an NH bonded to two Si, with the proton of a neighbour, an NH₂ bonded to one Si. A second learned potential made 140 further searches for saddles and relaxed 200 poses of the adsorbed gas. 4 of the lowest paths were then tried in DFT. The record gives one that runs downhill from the gas if there is one, and otherwise the lowest, preferring those without side reactions. Each saddle has a negative curvature in DFT, and was followed down on both sides. A lower path, or another reaction altogether, may exist. Any barrier between the gas and the path's start wasn't searched for in DFT.", "clusters": "A value “on a cluster” is the slab's in HSE06-D3(BJ), plus the named method's less HSE06-D3(BJ)'s on H14BN3Si3, which is cut from each structure around the reacting atoms, with H on its 8 cut bonds. A gas is its own cluster. Those runs are PySCF's, all-electron and scalar-relativistic (X2C), with density fitting and no counterpoise correction. The functionals are in x2c-TZVPPall with added diffuse functions, and the VV10 and rVV10 terms are evaluated on densities that were converged without them. CCSD(T) is on restricted Hartree–Fock orbitals in x2c-TZVPPall, with a frozen core, and without the empty natural orbitals that MP2 and HSE06 hardly fill. MP2 adds those orbitals and the step to x2c-QZVPPall with diffuse functions, without extrapolating. Whatever the cluster leaves out, such as most of a molecule's binding by dispersion, stays the hybrid's. As a test of the cut, the change from r²SCAN+rVV10 to HSE06-D3(BJ) in the barrier differs by 0.01 eV between cluster and slab, or 1% of that value. In six other cases, ωB97M-V's values on a cluster lay a mean 0.07 eV (6%) from its values on the whole slab in our DFT code, mostly binding more, and 0.19 eV (25%) for one adsorption.", "zero_point_terms": "They are harmonic, from the vibrations of 12 atoms at and around the reacting bonds, with all the others held. Each is for r²SCAN+rVV10's own states, and needn't suit a method whose value is between others. DFT's are from central differences of 0.03 Å, which soften the turning of an X–H, so that a free H₂'s or HF's reads up to about 200i cm⁻¹. "}, "known_errors": ["This sort of step missed our check against measurements. Against 4 measured apparent activation energies, of silanes with silica's OH and of water with Al–CH₃, with zero-point terms added, r²SCAN+rVV10 was off by 0.27 eV on average (31% of their mean size), and too low in 2. On the same structures the error was 0.26 eV (30%) in HSE06-D3(BJ), 0.28 eV (33%) in rev-vdW-DF2, 0.48 eV (56%) in RPBE. Of 5 differences over 0.3 eV between those cases, r²SCAN+rVV10 had the right sign in 3, and was off by 0.45 eV (55%) on average. One reference was measured in supercritical CO₂, and one is our slope through two measured rates. No barrier of a metal precursor, or on a nitride, was checked. As a rough test of energies, one molecule's ligand exchanges in r²SCAN+rVV10 released this share of a whole cycle's measured heat, which includes the film's condensation: 72% for Al₂O₃. These checks, and any counts of repeated searches, are from calculations in our DFT code, another code. On our DFT code's structures for 81 cases, VASP's barriers and energies differed from that code's by a mean 0.016 eV in r²SCAN+rVV10 (1.4% of their mean size), by 0.009 eV or less in HSE06-D3(BJ) and RPBE (under 1%), and by 0.031 eV in rev-vdW-DF2 (3%). In the 38 quickest of 64 cases that were repeated whole, r²SCAN+rVV10's values differed by a median 0.013 eV (1%). But three of those searches ended with another path or site, and had values up to fourfold, or 1.5 eV, apart.", "In 97 random steps of this kind, searched with one potential, a second search with twice the tries found a path more than 0.1 eV lower, or one with no barrier, in 16, where barriers averaged 0.9 eV. Three slower ones hadn't ended, and neither search can find a mechanism that wasn't among its routes.", "In our DFT code, a finer k-mesh moved barriers and reaction energies by under 0.01 eV on average (under 1%), and by 0.17 eV at most.", "Energies are electronic ones, extrapolated to no smearing, with no zero-point, thermal or entropy terms and no spin–orbit coupling. They hold for this slab and coverage, and the slab's size wasn't varied for this case."], "reacting_bonds": {"site_and_mechanism": "at an NH₂ bonded to one Si, with the proton of a neighbour, an NH bonded to two Si", "bonds_to_form": ["H128–H161", "B160–N134"], "bonds_to_break": ["N104–H128", "B160–H161"], "pairs_that_the_search_drew_together": ["H140–N104"], "bonds_free_to_break_or_stay": ["N134–H140"]}, "outcome": "One saddle was found on the path.", "values": [{"quantity": "barrier", "definition": "The energy of the saddle less that of the adsorbed complex. The path itself starts 0.05 eV above the latter, and no barrier between those two was calculated.", "eV": {"r²SCAN+rVV10": 1.34, "CCSD(T) on a cluster": 1.56, "HSE06-D3(BJ)": 1.39, "rev-vdW-DF2": 1.28, "RPBE": 1.45, "ωB97M-V on a cluster": 1.56}, "agreement": "The slab's 3 methods with dispersion span 0.11 eV, or 8% of r²SCAN+rVV10's value.", "zero_point_term_to_add_eV": {"r²SCAN+rVV10": -0.17}}, {"quantity": "saddle's energy from the gas", "definition": "The energy of the saddle less that of the reactants apart. It's negative where the saddle lies below the gas's level.", "eV": {"r²SCAN+rVV10": -0.39, "CCSD(T) on a cluster": -0.08, "HSE06-D3(BJ)": -0.43, "rev-vdW-DF2": -0.39, "RPBE": 0.18, "ωB97M-V on a cluster": -0.11}, "agreement": "The slab's 3 methods with dispersion agree on the sign, and span 0.04 eV, or 10% of r²SCAN+rVV10's value. RPBE, without dispersion, has the opposite sign to r²SCAN+rVV10.", "zero_point_term_to_add_eV": {"r²SCAN+rVV10": 0.03}}, {"quantity": "reverse barrier", "definition": "The energy of the saddle less that of the path's end.", "eV": {"r²SCAN+rVV10": 1.16, "CCSD(T) on a cluster": 1.44, "HSE06-D3(BJ)": 1.13, "rev-vdW-DF2": 1.21, "RPBE": 1.44, "ωB97M-V on a cluster": 1.41}, "agreement": "The slab's 3 methods with dispersion span 0.08 eV, or 7% of r²SCAN+rVV10's value.", "zero_point_term_to_add_eV": {"r²SCAN+rVV10": 0.09}}, {"quantity": "adsorption energy", "definition": "The energy of the adsorbed complex less that of the reactants apart. It's negative where the gas binds. In that state N134–B160 formed already, though none of the step's bonds has parted. Only places near the reacting sites were searched.", "eV": {"r²SCAN+rVV10": -1.73, "CCSD(T) on a cluster": -1.64, "HSE06-D3(BJ)": -1.82, "rev-vdW-DF2": -1.67, "RPBE": -1.27, "ωB97M-V on a cluster": -1.67}, "agreement": "The slab's 3 methods with dispersion agree on the sign, and span 0.15 eV, or 9% of r²SCAN+rVV10's value. RPBE, without dispersion, has the same sign as r²SCAN+rVV10.", "zero_point_term_to_add_eV": {"r²SCAN+rVV10": 0.2}}, {"quantity": "reaction energy", "definition": "The energy of the products apart less that of the reactants apart. It's negative where the step releases energy. The surface after was relaxed from this path's end, and may not be in its lowest form.", "eV": {"r²SCAN+rVV10": -1.5, "CCSD(T) on a cluster": -1.45, "HSE06-D3(BJ)": -1.49, "rev-vdW-DF2": -1.54, "RPBE": -1.27, "ωB97M-V on a cluster": -1.45}, "agreement": "The slab's 3 methods with dispersion agree on the sign, and span 0.05 eV, or 3% of r²SCAN+rVV10's value. RPBE, without dispersion, has the same sign as r²SCAN+rVV10.", "zero_point_term_to_add_eV": {"r²SCAN+rVV10": -0.1}}, {"quantity": "reaction energy to the lowest product found", "definition": "The same equation's energy, to the lowest product of a separate search over sites and conformers, which a learned potential proposed and DFT relaxed. No path to that product was calculated. This case's series take this value. Its route or site, before it relaxed: at an NH bonded to two Si, with that group's own hydrogen. In it N97 is bonded to B160, Si70 and Si86; B160 is bonded to H163, H162, N97 and N144. It's the lower of the two in r²SCAN+rVV10, but in RPBE the product of the plain reaction energy lies lower.", "eV": {"r²SCAN+rVV10": -1.57, "HSE06-D3(BJ)": -1.62, "rev-vdW-DF2": -1.64, "RPBE": -1.17}, "agreement": "The slab's 3 methods with dispersion agree on the sign, and span 0.07 eV, or 4% of r²SCAN+rVV10's value. RPBE, without dispersion, has the same sign as r²SCAN+rVV10."}, {"quantity": "reaction energy before anything leaves", "definition": "The energy of the path's end less that of the reactants apart.", "eV": {"r²SCAN+rVV10": -1.55, "CCSD(T) on a cluster": -1.52, "HSE06-D3(BJ)": -1.56, "rev-vdW-DF2": -1.6, "RPBE": -1.26, "ωB97M-V on a cluster": -1.52}, "agreement": "The slab's 3 methods with dispersion agree on the sign, and span 0.05 eV, or 3% of r²SCAN+rVV10's value. RPBE, without dispersion, has the same sign as r²SCAN+rVV10.", "zero_point_term_to_add_eV": {"r²SCAN+rVV10": -0.06}}, {"quantity": "desorption energy of what leaves", "definition": "The energy of the products apart less that of the path's end. It includes the surface's relaxation afterwards, and no barrier to it was searched for.", "eV": {"r²SCAN+rVV10": 0.05, "CCSD(T) on a cluster": 0.07, "HSE06-D3(BJ)": 0.07, "rev-vdW-DF2": 0.06, "RPBE": -0.01, "ωB97M-V on a cluster": 0.07}, "agreement": "The slab's 3 methods with dispersion agree on the sign, and span 0.02 eV.", "zero_point_term_to_add_eV": {"r²SCAN+rVV10": -0.04}}], "rate_constants": {"about": "log₁₀ of rates in s⁻¹ over one saddle at one site, by harmonic transition-state theory. Each takes its method's energies, and r²SCAN+rVV10's quantum vibrations of the atoms that the zero-point terms cover, with those under 50 cm⁻¹ raised to that. The spread is that of the methods with dispersion. It isn't the whole error, since tunnelling, other paths, anharmonic motion and the other atoms' entropy are left out. None is given where a barrier is too low for the theory, or from a molecule that the method binds by under 3kT. They haven't been checked against measurements, and aren't rates of growth or etching.", "tables": [{"of": "From the adsorbed complex over the saddle. The molecule can desorb instead, so this doesn't rank gases by how readily they react.", "rates": [{"celsius": 100, "log10_per_second": {"r²SCAN+rVV10": -3.5, "CCSD(T) on a cluster": -6.5, "HSE06-D3(BJ)": -4.2, "rev-vdW-DF2": -2.8, "RPBE": -5.1, "ωB97M-V on a cluster": -6.5}, "spread_in_decades": 3.7}, {"celsius": 200, "log10_per_second": {"r²SCAN+rVV10": -0.2, "CCSD(T) on a cluster": -2.5, "HSE06-D3(BJ)": -0.7, "rev-vdW-DF2": 0.4, "RPBE": -1.4, "ωB97M-V on a cluster": -2.5}, "spread_in_decades": 2.9}, {"celsius": 300, "log10_per_second": {"r²SCAN+rVV10": 2.1, "CCSD(T) on a cluster": 0.1, "HSE06-D3(BJ)": 1.6, "rev-vdW-DF2": 2.5, "RPBE": 1.0, "ωB97M-V on a cluster": 0.1}, "spread_in_decades": 2.4}, {"celsius": 400, "log10_per_second": {"r²SCAN+rVV10": 3.6, "CCSD(T) on a cluster": 2.0, "HSE06-D3(BJ)": 3.2, "rev-vdW-DF2": 4.0, "RPBE": 2.7, "ωB97M-V on a cluster": 2.0}, "spread_in_decades": 2.0}]}]}, "notes": ["HSE06-D3(BJ)'s exact exchange is on VASP's coarser grid (PRECFOCK = Fast). "], "states": {"about": "All of these are r²SCAN+rVV10's, unless a key names another method. An atom's number is its place in the cell, and a bonded neighbour is any atom within about 1.3 times the sum of the covalent radii, which at a saddle can be a mere contact. Energies count from the surface before the step, with any arriving gas far away. An imaginary wavenumber is from DFT's curvature along a direction that the optimiser's model gave, so its size is roughly a lower limit. Stiff vibrations are the harmonic ones above 1300 cm⁻¹, of the atoms around the reacting bonds alone. A slab's gap and edges are those of the whole thin slab at its k-points, surface states and underside included, so they aren't the material's own. Where a molecule has no bound empty level, its LUMO is a state of its box. The dipole is the whole cell's, and is positive where its positive end is on top. Bader's charges are from VASP's smooth valence density, in basins that critic2 found, and in tests lay up to 0.23 e from those of our DFT code (about 6% of Si's, and 10% of H's). ", "in_order": [{"state": "the surface before the step", "is": "a minimum", "lengths_Å": {"N104–H128": 1.02, "H140–N104": 2.23, "N134–H140": 1.01}, "stiff_vibrations_per_cm": [1527, 3393, 3502, 3603], "bonded_neighbours_Å": {"N104": "H128 1.02, Si68 1.71, Si91 1.71", "H128": "N104 1.02", "N134": "H140 1.01, H137 1.01, Si86 1.73", "H140": "N134 1.01"}, "bader_charges_e": {"N104": -2.02, "H128": 0.47, "N134": -1.67, "H140": 0.46}, "gap_eV": {"r²SCAN+rVV10": 3.7, "HSE06-D3(BJ)": 4.14}, "band_edges_from_the_vacuum_eV": {"r²SCAN+rVV10": {"highest_filled": -4.24, "lowest_empty": -0.54}, "HSE06-D3(BJ)": {"highest_filled": -4.86, "lowest_empty": -0.72}}, "dipole_e_Å": 0.75}, {"state": "the arriving gas", "is": "a molecule of BH₃", "lengths_Å": {"B160–H161": 1.19}, "stiff_vibrations_per_cm": [2549, 2682, 2685], "bonded_neighbours_Å": {"B160": "H162 1.19, H163 1.19, H161 1.19", "H161": "B160 1.19"}, "bader_charges_e": {"B160": 1.86, "H161": -0.62}, "homo_lumo_gap_eV": {"r²SCAN+rVV10": 6.29, "HSE06-D3(BJ)": 7.18}}, {"state": "the adsorbed complex", "is": "a minimum off the path, the lowest that was found with the gas whole, which may lie at another site", "energy_eV": -1.73, "lengths_Å": {"B160–H161": 1.21, "B160–N134": 1.63, "B160–Si86": 2.91}, "stiff_vibrations_per_cm": [1604, 2387, 2416, 2444, 3353, 3371, 3472], "bonded_neighbours_Å": {"Si86": "N97 1.70, N95 1.70, N80 1.73, N134 1.80", "N134": "H137 1.02, H140 1.02, B160 1.63, Si86 1.80", "B160": "H161 1.21, H163 1.22, H162 1.22, N134 1.63", "H161": "B160 1.21"}, "bader_charges_e": {"Si86": 3.09, "N134": -1.7, "B160": 1.85, "H161": -0.64, "sum over the atoms from the gas": -0.07}, "gap_eV": {"r²SCAN+rVV10": 4.07, "HSE06-D3(BJ)": 4.61}, "dipole_e_Å": 0.07}, {"state": "the path's start", "is": "a minimum", "energy_eV": -1.68, "lengths_Å": {"H128–H161": 2.24, "B160–N134": 1.63, "N104–H128": 1.03, "B160–H161": 1.22, "H140–N104": 1.98, "N134–H140": 1.03}}, {"state": "the saddle", "is": "a saddle", "energy_eV": -0.39, "lengths_Å": {"H128–H161": 0.91, "B160–N134": 1.48, "N104–H128": 1.47, "B160–H161": 1.43, "H140–N104": 1.03, "N134–H140": 1.93}, "angles_deg": {"N104–H128–H161": 169, "B160–H161–H128": 111, "H161–B160–N134": 111, "H140–N134–B160": 97}, "imaginary_wavenumber_per_cm": 636, "stiff_vibrations_per_cm": [1553, 2262, 2452, 2501, 3184, 3519], "bonded_neighbours_Å": {"N104": "H140 1.03, Si68 1.75, Si91 1.75", "H128": "H161 0.91", "N134": "H137 1.01, B160 1.48, Si86 1.73", "H140": "N104 1.03", "B160": "H162 1.21, H163 1.21, H161 1.43, N134 1.48", "H161": "H128 0.91, B160 1.43"}, "bader_charges_e": {"N104": -1.92, "H128": 0.33, "N134": -1.93, "H140": 0.47, "B160": 1.92, "H161": -0.4}, "gap_eV": {"r²SCAN+rVV10": 4.12, "HSE06-D3(BJ)": 4.61}, "dipole_e_Å": 0.26}, {"state": "the path's end", "is": "a minimum", "energy_eV": -1.55, "lengths_Å": {"H128–H161": 0.75, "B160–N134": 1.39, "N104–H128": 4.98, "B160–H161": 4.9, "H140–N104": 1.02, "N134–H140": 2.86}, "stiff_vibrations_per_cm": [1407, 2518, 2577, 3346, 3409, 4330], "bonded_neighbours_Å": {"N104": "H140 1.02, Si68 1.71, Si91 1.72", "H128": "H161 0.75", "N134": "H137 1.02, B160 1.39, Si86 1.75", "H140": "N104 1.02", "B160": "H162 1.20, H163 1.20, N134 1.39", "H161": "H128 0.75"}, "bader_charges_e": {"N104": -2.03, "H128": 0.01, "N134": -1.98, "H140": 0.47, "B160": 1.95, "H161": -0.01}, "gap_eV": {"r²SCAN+rVV10": 3.95, "HSE06-D3(BJ)": 4.51}, "dipole_e_Å": 0.43}, {"state": "the surface after the step", "is": "a minimum", "lengths_Å": {"B160–N134": 1.39, "H140–N104": 1.02, "N134–H140": 2.86}, "stiff_vibrations_per_cm": [1408, 2518, 2578, 3347, 3412], "bonded_neighbours_Å": {"N104": "H140 1.02, Si68 1.71, Si91 1.71", "N134": "H137 1.02, B160 1.39, Si86 1.75", "H140": "N104 1.02", "B160": "H162 1.20, H163 1.20, N134 1.39"}, "bader_charges_e": {"N104": -2.03, "N134": -1.98, "H140": 0.47, "B160": 1.96}, "gap_eV": {"r²SCAN+rVV10": 3.95, "HSE06-D3(BJ)": 4.42}, "band_edges_from_the_vacuum_eV": {"r²SCAN+rVV10": {"highest_filled": -4.62, "lowest_empty": -0.67}, "HSE06-D3(BJ)": {"highest_filled": -5.23, "lowest_empty": -0.81}}, "dipole_e_Å": 0.44}, {"state": "the leaving gas", "is": "a molecule of H₂", "lengths_Å": {"H128–H161": 0.74}, "stiff_vibrations_per_cm": [4377], "bonded_neighbours_Å": {"H128": "H161 0.74", "H161": "H128 0.74"}, "bader_charges_e": {"H128": 0.03, "H161": -0.03}, "homo_lumo_gap_eV": {"r²SCAN+rVV10": 10.86, "HSE06-D3(BJ)": 11.46}}]}, "structures": {"about": "Positions in Å of the reacting groups and the atoms that hold them, with the vacuum along +z. The slab is periodic in its plane, so two bonded atoms may be printed a cell apart. The minima and saddles are r²SCAN+rVV10's.", "the path's start": "Si68 2.68 7.39 11.55; Si86 1.52 9.84 12.97; Si91 1.15 5.16 13.02; N104 2.18 6.54 12.95; H128 2.95 6.48 13.63; N134 1.77 8.87 14.49; H137 1.03 9.20 15.11; H140 1.51 7.91 14.22; B160 3.09 8.76 15.43; H161 3.92 8.11 14.82; H162 2.75 8.18 16.44; H163 3.48 9.89 15.67", "the saddle": "Si68 2.68 7.42 11.53; Si86 1.51 9.83 13.05; Si91 1.14 5.14 13.01; N104 2.13 6.59 12.98; H128 3.08 6.98 14.02; N134 1.74 8.91 14.49; H137 0.84 8.60 14.85; H140 1.54 7.30 13.44; B160 2.87 8.43 15.31; H161 3.60 7.39 14.65; H162 2.57 7.85 16.32; H163 3.84 9.15 15.42", "the path's end": "Si68 2.67 7.40 11.55; Si86 1.53 9.83 13.01; Si91 1.15 5.16 13.02; N104 2.19 6.52 12.94; H128 5.79 6.85 16.37; N134 1.94 8.94 14.46; H137 1.79 7.94 14.34; H140 2.98 6.41 13.59; B160 2.29 9.39 15.73; H161 5.96 6.36 16.90; H162 2.42 8.60 16.62; H163 2.47 10.56 15.93"}, "run_times": ["search for the step's paths with the learned potential PET-MAD and D3(BJ) (163 atoms): 7,253 s on 16 vCPUs (AMD EPYC).", "first guesses at the step's saddles with the learned potential PET-MAD and D3(BJ) (163 atoms): 465 s on 16 vCPUs (Intel Xeon).", "searches for saddles and their ends with a learned potential, and not DFT, 3 runs (163 atoms): 19 to 287 s each on one shared H100.", "relaxations with a learned potential, and not DFT, 2 runs (161 to 163 atoms): 30 to 42 s each on one shared H100.", "checks of the proposed structures with the learned potential PET-MAD and D3(BJ), 2 runs (163 atoms): 38 to 588 s each on 8 vCPUs (AMD EPYC, Intel Xeon).", "search for the lowest product with the learned potential PET-MAD and D3(BJ) (163 atoms): 401 s on 16 vCPUs (AMD EPYC).", "single points of a molecule or a capped cluster in HSE06-D3(BJ), ωB97M-V, r²SCAN+rVV10, in a triple-zeta basis, in PySCF, 7 runs (2 to 21 atoms): 4 to 127 s each on 8 vCPUs (AMD EPYC).", "CCSD(T) of a molecule or a capped cluster in a triple-zeta basis, with MP2 in a quadruple-zeta one, in PySCF, 3 runs (2 to 17 atoms): 4 to 204 s each on 8 vCPUs (AMD EPYC, Intel Xeon).", "CCSD(T) of a molecule or a capped cluster in a triple-zeta basis, with MP2 in a quadruple-zeta one, in PySCF, 4 runs (19 to 21 atoms): 250 to 427 s each on 16 vCPUs (AMD EPYC)."]}